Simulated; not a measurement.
{"formula": "Pd8GaBi2", "space_group": "C2/m", "property": "orbital make-up of the electronic states", "method": {"name": "r²SCAN, with Löwdin's projections of the states", "program": "our DFT code", "known_error": "In our tests on 61 crystals, our DFT code and VASP agreed within 0.05 eV on a centre and 1 point on a share nine times in ten, but another choice of orbitals often changes a share by 10 to 60% of itself, and typically moves a centre by 0.1 eV, or by 0.3 for an early metal's d and 0.7 for a metal's p."}, "notes": ["Our DFT code projects the states on free atoms' orbitals, made orthogonal by Löwdin's method, and our own script averages over energy, so counts and shares are approximate.", "A shell's centre is the mean energy of the middle 80% of its filled states, over all its element's atoms, and its marks are the means around their 10% and 90% points. Its count includes its share of the bonds, so a formally empty shell has one too.", "Energies are from the Fermi level, and states are counted down to −12 eV, or −17 for Ga 4s, Ga 4p, Bi 6s and Bi 6p. A shell may have gaps between its marks, so its centre is a mean and needn't be a level. Weight in a distant band can pull a mark far out, and the centre too.", "Densities of states are of both spins, and are converged to about 5%, except beside narrow peaks and in dips. Those at the Fermi level are averaged over about 0.1 eV, so beside a steep edge they take in its tail.", "The rest of the states lies in shells that aren't named, such as most elements' outer s, or in no orbital, as between the atoms. Most metals' empty p shells aren't projected on, so their neighbours' counts and shares take in part of that weight.", "These states are calculated without spin–orbit coupling, which would split Bi 6p."], "structure": {"cell": {"a": 14.834, "b": 4.253, "c": 6.15, "beta": 106.05}, "sites": [["Pd", "4i", 0.0814, 0, 0.4308], ["Pd", "4i", 0.1622, 0, 0.9254], ["Pd", "4i", 0.3415, 0, 0.7898], ["Pd", "4i", 0.4725, 0, 0.2237], ["Ga", "2a", 0, 0, 0], ["Bi", "4i", 0.3049, 0, 0.3315]], "relaxed_in": "r²SCAN", "starting_structure": "a calculated one from the Alexandria database"}, "values": {"filled_shells": {"Pd 4d": {"electrons_per_atom": 9.4, "centre_eV": -2.67, "lower_mark_eV": -4.5, "upper_mark_eV": -1.0}, "Ga 4s": {"electrons_per_atom": 1.2, "centre_eV": -7.14, "lower_mark_eV": -8.0, "upper_mark_eV": -2.1}, "Ga 4p": {"electrons_per_atom": 2.1, "centre_eV": -3.62, "lower_mark_eV": -5.4, "upper_mark_eV": -0.8}, "Bi 6s": {"electrons_per_atom": 1.7, "centre_eV": -11.28, "lower_mark_eV": -12.5, "upper_mark_eV": -3.5}, "Bi 6p": {"electrons_per_atom": 3.0, "centre_eV": -4.0, "lower_mark_eV": -5.7, "upper_mark_eV": -0.7}}, "states_at_the_fermi_level_per_eV_per_atom": 0.35, "mean_states_per_eV_per_atom_in_ranges_from_the_fermi_level": {"−1.5 to 0 eV": 1.06, "−0.3 to 0 eV": 0.42, "0 to 0.3 eV": 0.35, "0 to 1.5 eV": 0.33}, "shares_at_the_fermi_level_percent": {"Pd 4d": 53, "Bi 6p": 22, "Ga 4p": 7, "Bi 6s": 3, "Ga 4s": 2, "the rest": 13}, "states_at_the_fermi_level_per_eV_per_atom_of_its_element": {"Pd 4d": 0.26, "Ga 4s": 0.059, "Ga 4p": 0.28, "Bi 6s": 0.061, "Bi 6p": 0.42}}, "ground_state": {"method": "r²SCAN", "program": "our DFT code", "energy_above_hull_meV_per_atom": 41, "magnetic_order": "none"}, "notes_on_the_results": {"notes": ["Within 1.5 eV of the Fermi level the density of states, per eV and atom and averaged over about 0.1 eV, is highest (1.78) at −1.20 eV. Within 1.5 eV of the Fermi level it is lowest (0.29) at +0.90 eV."]}, "run_times": {"this_property": ["Our DFT code, r²SCAN single point with density of states (11 atoms, 486 k-points, 2,816-point k-mesh for the density of states): 79 s on 16 vCPUs (AMD EPYC)."]}}